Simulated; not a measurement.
{"title": "A matched pair for the selective deposition of HfO₂: Hf(NMe₂)₄, with BuPO₃H₂ as the inhibitor, on Co(0001) and on HfO₂", "precursor": "Hf(NMe₂)₄ [tetrakis(dimethylamido)hafnium]", "inhibitor": "BuPO₃H₂ [butylphosphonic acid]", "co-reactant": "H₂O [water]", "series": ["Selective deposition: Hf(NMe₂)₄ [tetrakis(dimethylamido)hafnium], after BuPO₃H₂ [butylphosphonic acid], on two surfaces. The first is each member in turn, and the second is amorphous HfO₂ with 6.7 OH per nm²", "Selective deposition: Hf(NMe₂)₄ [tetrakis(dimethylamido)hafnium], after each inhibitor, on two surfaces. The first is bare Co(0001), and the second is amorphous HfO₂ with 6.7 OH per nm²"], "method": "Plane-wave PAW DFT, on periodic slabs. Learned potentials quenched any glass and proposed the poses and paths, and r²SCAN+rVV10 refined the lowest, so it gives the structures, bond lengths and charges. The other functionals' energies are single points on those structures, with hybrids only where the slab has a gap. A lower pose or path may exist, and only a few sorts of first reaction were searched. On a layer those were up to three sorts at what is left of the surface, and one attack on the inhibitor.", "known_errors": "Such calculations failed our test of whether they predict a measured selectivity. A kinetic rule, which we fixed beforehand, turned their energies into a call of growth on one surface, on the other, or with no selectivity. It was right for 22 of 50 published cases (44%), where always saying “no selectivity” is right for 25. Of the 25 selective cases it got 6 and had 3 backwards, and it called 9 of the other 25 selective. Where all the functionals agreed it was right for 19 of 38. On 24 further cases it got 11, as does that same guess. This tests the slabs, the energies and that rule together, and says nothing of any one energy's accuracy. The simpler comparisons of rates that are given here weren't tested themselves, and neither they nor the methods' agreement should be read as a forecast of whether or where a film grows. Each surface is one small, ideal patch, which is taken to stay as it is. A rate is that of the most reactive site that was found, however scarce, so a face with few such sites can seem as reactive as one with many. Steps, grain boundaries, dirt, later reactions, the precursor's decomposition in the gas and the growth of nuclei are left out, so a ratio of first steps' rates isn't a film's selectivity. This method's transition states missed our check against measurements: r²SCAN+rVV10 put 18 of 19, mostly of small molecules on silicon and metals, lower against the gas than experiments do, and was off by 0.38 eV on average (76% of their mean size, or 3.7 decades in a rate at 250 °C), and rev-vdW-DF2 by 0.30 eV (59%). A second check judged r²SCAN+rVV10's mean errors by pass marks that we fixed beforehand. Its measurements are mostly of small molecules, and its desorptions mostly of weakly bound ones, near 200 K. The 55 free-energy barriers to desorption from metals were 22% off, mostly too high, which passes, but is no better than guessing one value for all (rev-vdW-DF2 was 30% off, mostly too low, and misses). Without Au and Ag r²SCAN+rVV10's error is 32%, which would miss. The 31 on bare oxides and graphite were 18% off, which passes (rev-vdW-DF2 was 29% off, and misses). The 20 prefactors of desorption were 1.5 decades off, mostly too high, which only just passes, but is no better than guessing one value for all. The 16 free-energy barriers to a first reaction on metals were 26% off, mostly too low, which misses (rev-vdW-DF2 was 26% off, mostly too low, and misses). The 14 free-energy barriers to a layer's decomposition on metals were 51% off, mostly too high, which misses, and is no better than guessing one value for all (rev-vdW-DF2 was 50% off, and misses). The worst was four times too high, in a perfect layer that left its fragments no free site, and 3 more layers gave no value. The 10 chances that a precursor reacts at a collision were 4.2 decades off, too high in 8, which misses, and is no better than guessing one value for all (rev-vdW-DF2 was 4.0 decades off, too high in 8, and misses). About half of those references are our estimates from the dose that saturates a face, whereas the calculation is for its best site. The 12 chances that H₂ or CH₄ reacts at a collision with a metal were 1.6 decades off, too high in 12, which passes (rev-vdW-DF2 was 1.0 decades off, too high in 10, and passes). The 43 full layers' densities were 27% off, which misses. On metals the outcome was right for 42 of 43 molecules that react on heating, and 18 of 27 that leave whole, which misses. Another 5 of its slowest cases hadn't ended. No rate was checked for a precursor of Mo, Ru or Hf, on a native oxide, or for any precursor on a layer.", "definitions": "Energies are electronic ones, in eV, with no zero-point term. A binding energy, a top and a reaction energy count from the surface and the molecule apart, and are negative where they lie lower. A reaction's top is its highest saddle, or what stands in for one, and its products may lie higher still. Its barrier is that top above the whole molecule's bound state, as it's given. No barrier was searched between that state and the gas or a path's start, so the desorption barrier is taken as the binding's size. A reaction's values are those of the site where its path was followed, and its product may lie lower at another. A table of the fastest reaction's rates takes each method's own fastest at each temperature. But on a layer each reaction's way in from the gas was followed too, and gives the top where it's the harder step. A layer's loss counts from the intact layer, with any co-reactant apart. It's that of one of the better-held molecules, so a weaker one may go sooner, and the last ones later. A method that has no value for it is given r²SCAN+rVV10's in the fates. Those and the uptakes are a freshly dosed layer's, before any co-reactant. A star marks what is bound to the surface, and ·H a molecule or ligand that has taken up a hydrogen.", "rates": {"about": "Rates are by transition-state theory, from each named method's energies on r²SCAN+rVV10's structures, with a value for each temperature. The spread is the range of the methods' logarithms. rev-vdW-DF2 and optB88-vdW are close kin, so their agreement shows little. Gases are ideal, with their translation, rigid rotation, symmetry number and spin. Calculated vibrations are r²SCAN+rVV10's harmonic ones, of the whole molecule and of the surface's light atoms that it engages. A small imaginary one counts as real, and any under 50 cm⁻¹ is raised to that. Estimated vibrations come from a rule of ours, which turns a gas's rigid motions into soft vibrations and is fitted to calculated ones, so their prefactors are only typical ones. On 919 calculated states, most of them outside that fit, it misses the free energy's thermal part by 12% on average (about 13-fold in a rate at 280 °C), and by far more with bulky ligands, so it's shifted to match a like calculated state where there is one. For a bulky precursor that is bonded or reacting on an insulator's layer, that shift instead comes from fits of ours to how tightly its structure is held, made on about 4,000 calculated states. With each face left out in turn, they miss those states' thermal part by 5% on average (about threefold in a rate at 250 °C). They're less sure in the most crowded states, and at a top that is no saddle. On a conductor's layer the same fits are used, and are less sure, since they were made on insulators. They're corrected there by half of their mean miss on the clean face, for that precursor or else for others. Every site is taken to cover 0.2 nm², to match the calculated one, to ignore its neighbours and to trap each molecule that strikes it while it's empty. Desorption follows from that by detailed balance. “At once” marks a constant over kT/h, about 10¹³ s⁻¹, where this theory fails and no spread is given. A reaction's rate is how fast an unreacted site is converted for good, if that were its only reaction. A product can fall back until its by-product leaves, or until a further step uses it up, which is assumed to take a second. Only the time that a site spends unreacted is counted, so a rate can exceed that step's. A reaction with no barrier, whose product lies below the bound molecule, is taken straight from the gas, with no wait as that molecule, so its rate is an upper limit. A layer's group that leaves as a molecule counts as lost only once it's in the gas. An H atom that splits off an arriving molecule on a metal is assumed not to return. The rate includes the wait for a molecule, so it can't exceed the collisions, and methods that all reach that limit may still differ on the barrier. Tunnelling, other conformers and a weakly bound molecule's free gliding are left out, so the spread isn't the whole error. These are single steps on an ideal face, and not rates of growth.", "celsius": [150, 250, 350], "pressures_Pa": {"precursor": 10, "inhibitor": 100, "co-reactant": 100}}, "surfaces": {"Co(0001)": {"is": "bare Co(0001)", "work_function_eV": {"r²SCAN+rVV10": 5.1}}, "HfO₂": {"is": "amorphous HfO₂ with 6.7 OH per nm²", "note": "This is one patch of 1.2 nm² of one glass, whose sites differ from each other and from other patches'.", "slab's_band_edges_from_the_vacuum_eV": {"r²SCAN+rVV10": {"highest_filled": -5.69, "lowest_empty": -1.4}, "HSE06-D3(BJ)": {"highest_filled": -6.39, "lowest_empty": -1.07}}}}, "precursor_on_the_clean_surfaces": {"HfO₂": {"cell": "1.19 nm², 105 atoms before the gas, 1×1 k-points and 540 eV", "doubts": ["Some of these results are doubtful; see the notes after them."], "whole_molecule": {"held_by": "1 bond between its Hf and the face's O, 1 bond between its N and the face's Hf and 1 hydrogen bond between its N and the face's H", "shortest_distances_Å": {"its Hf to the face's O": 2.13, "its N to the face's Hf": 2.33, "its N to the face's H": 1.88}, "its_most_stretched_bond": "Hf–N, by 11%", "bader_charge_of_the_bound_molecule_e": 0.07, "binding_energy_eV": {"r²SCAN+rVV10": -2.19, "rev-vdW-DF2": -1.83, "optB88-vdW": -2.14, "HSE06-D3(BJ)": -2.18, "ωB97M-V": -2.24, "spread": "0.41 eV (19%)"}, "vibrations": "calculated", "desorption": {"log10_rate_constant_per_second": {"r²SCAN+rVV10": [-2.5, 2.2, 5.5], "rev-vdW-DF2": [1.7, 5.7, 8.3], "optB88-vdW": [-1.9, 2.7, 5.9], "HSE06-D3(BJ)": [-2.4, 2.3, 5.5], "ωB97M-V": [-3.2, 1.7, 5.0], "spread": [4.9, 4.0, 3.3]}}}, "fastest_reaction_by_r²SCAN+rVV10_at_250_C": {"equation": "O–H* + Hf(NMe₂)₄ → O–Hf(NMe₂)₃* + HNMe₂", "doubts": ["Some of these results are doubtful; see the notes after them."], "sort": "exchange of its NMe₂ with the face's O–H", "lengths_at_its_top_Å": {"O–H, parting": 1.1, "H–N, forming": 1.5, "Hf–O, forming": 2.56}, "desorption_barrier_of_the_by_product_eV": {"r²SCAN+rVV10": 1.08, "rev-vdW-DF2": 0.94, "optB88-vdW": 1.08, "HSE06-D3(BJ)": 0.92, "ωB97M-V": 1.17, "spread": "0.25 eV (23%)"}, "vibrations": "calculated and estimated", "notes_on_the_results": {"doubts": ["Another proposed path, which might be lower, came to nothing in DFT."]}}, "other_reactions": [{"equation": "Hf(NMe₂)₄ → HfC₈H₂₄N₄(H)*, with what it took from the face in brackets", "no_result": "DFT followed it, but its top, its product or its rate was unsound, so its values are left out. As calculated it wasn't clearly faster than those that are given, though it might be."}, {"equation": "Hf(NMe₂)₄ → Hf(NMe₂)₃* + NMe₂*", "no_result": "DFT followed it, but its top, its product or its rate was unsound, so its values are left out. As calculated it wasn't clearly faster than those that are given, though it might be."}], "notes_on_the_results": {"doubts": ["The face has rearranged under the bound molecule, in that 1 of its Hf–O bonds parted. The binding includes that, and no barrier to it was searched for."]}}, "Co(0001)": "It isn't given here."}, "inhibitor_on_the_clean_surfaces": {"Co(0001)": {"cell": "1.47 nm², 112 atoms before the gas, 3×3 k-points and 540 eV", "whole_molecule": {"held_by": "3 bonds between its O and the face's Co", "shortest_distances_Å": {"its O to the face's Co": 2.13}, "its_most_stretched_bond": "P–O, by 4%", "bader_charge_of_the_bound_molecule_e": -0.06, "binding_energy_eV": {"r²SCAN+rVV10": -1.75, "rev-vdW-DF2": -1.25, "optB88-vdW": -1.36, "spread": "0.50 eV (29%)"}, "vibrations": "calculated", "desorption": {"log10_prefactor_per_second_at_250_C": 19.2, "log10_rate_constant_per_second": {"r²SCAN+rVV10": [-1.2, 2.7, 5.3], "rev-vdW-DF2": [4.8, 7.6, 9.4], "optB88-vdW": [3.5, 6.5, 8.5], "spread": [6.0, 4.9, 4.1]}}}, "fastest_reaction_by_r²SCAN+rVV10_at_250_C": {"equation": "BuPO₃H₂ → O₂P(OH)Bu* + H*, by O–H scission", "doubts": ["Some of these results are doubtful; see the notes after them."], "sort": "scission of its O–H bond", "lengths_at_its_top_Å": {"O–H, parting": 1.31}, "bader_charge_of_the_gas's_atoms_at_its_end_e": -1.08, "vibrations": "calculated", "log10_prefactor_per_second_at_250_C": 13.2, "notes_on_the_results": {"doubts": ["Its reaction energy is that of a lower form of the product, to which no way was calculated."]}}, "other_reactions": [{"equation": "BuPO₃H₂ → C₄H₁₀O₃P* + H*, by C–H scission"}]}, "HfO₂": {"cell": "1.19 nm², 105 atoms before the gas, 1×1 k-points and 540 eV", "whole_molecule": {"held_by": "1 bond between its O and the face's Hf and 2 hydrogen bonds between its H and the face's O", "shortest_distances_Å": {"its O to the face's Hf": 2.17, "its H to the face's O": 1.44}, "its_most_stretched_bond": "O–H, by 10%", "bader_charge_of_the_bound_molecule_e": -0.06, "binding_energy_eV": {"r²SCAN+rVV10": -2.2, "rev-vdW-DF2": -1.91, "optB88-vdW": -2.15, "HSE06-D3(BJ)": -2.32, "ωB97M-V": -2.15, "spread": "0.41 eV (19%)"}, "vibrations": "calculated", "desorption": {"log10_prefactor_per_second_at_250_C": 20.8, "log10_rate_constant_per_second": {"r²SCAN+rVV10": [-5.4, -0.3, 3.0], "rev-vdW-DF2": [-1.9, 2.5, 5.4], "optB88-vdW": [-4.8, 0.1, 3.4], "HSE06-D3(BJ)": [-6.8, -1.5, 2.1], "ωB97M-V": [-4.7, 0.2, 3.5], "spread": [4.9, 4.0, 3.3]}}}, "fastest_reaction_by_r²SCAN+rVV10_at_250_C": {"equation": "OH* + BuPO₃H₂ → O₂P(OH)Bu* + H₂O", "doubts": ["Some of these results are doubtful; see the notes after them."], "sort": "condensation of its O–H with the face's O–H group", "lengths_at_its_top_Å": {"O–H, parting": 1.61, "H–O, forming": 0.99, "Hf–O, forming": 2.83}, "vibrations": "calculated and estimated", "log10_prefactor_per_second_at_250_C": 12.7, "notes_on_the_results": {"doubts": ["Another proposed path, which might be lower, came to nothing in DFT.", "One of its bonds parts where no saddle was located, so its saddle is that of another stage."]}}, "other_reactions": [{"equation": "BuPO₃H₂ → PC₄H₁₀O₃* + H*", "notes_on_the_results": {"doubts": ["No barrier was found."]}}, {"equation": "BuPO₃H₂ → O₂P(OH)Bu* + H*, by O–H scission", "doubts": ["Some of these results are doubtful; see the notes after them."], "notes_on_the_results": {"doubts": ["At 250 °C its product mostly falls back.", "Another proposed path, which might be lower, came to nothing in DFT."]}}]}}, "inhibitor_layers": {"Co(0001)": {"form": "a layer of PC₄H₁₀O₃ from BuPO₃H₂, held by O–Co bonds (BuPO₃H₂ → PC₄H₁₀O₃* + ½ H₂)", "molecules_in_the_cell": 8, "molecules_per_nm2": 5.4, "height_Å": 8.6, "bonds_to_the_face": {"O–Co": {"for_each_molecule": 2.5, "mean_Å": 2.06}}, "share_of_the_face_hidden_from_above": 1.0, "widest_opening_from_above_Å": 0.0, "widest_opening_with_one_missing_Å": 1.6, "energy_of_adding_the_first_eV": {"r²SCAN+rVV10": -2.06, "rev-vdW-DF2": -1.34, "optB88-vdW": -1.49, "spread": "0.72 eV (35%)"}, "loss_by_heat": {"equation": "C₄H₁₀O₃P* → C₄H₁₀O₂P* + O*", "doubts": ["An acid's layer on a metal may also decompose by C–H scission, which wasn't searched, and so may go far sooner than this.", "Some of these results are doubtful; see the notes after them."], "reaction_energy_eV": {"r²SCAN+rVV10": 1.33, "rev-vdW-DF2": 1.4, "optB88-vdW": 1.49, "spread": "0.16 eV (12%)"}, "vibrations": "calculated and estimated", "notes_on_the_results": {"doubts": ["By r²SCAN+rVV10 at 250 °C its product mostly falls back, so its rate of crossing is an upper limit on its decomposing by this path.", "In C₄H₁₀O₃P* → C₄H₁₀O₂P* + O* nothing was followed to the gas. Its products lie where the path ended, which may be far above their lowest places. So the molecule may decompose nearly as fast as it crosses that top."]}}, "loss_by_H₂O": {"equation": "C₄H₁₀O₃P* + H₂O → BuPO₃H₂ + OH*", "doubts": ["Some of these results are doubtful; see the notes after them."], "reaction_energy_with_the_by_product_in_the_gas_eV": {"r²SCAN+rVV10": 1.37, "rev-vdW-DF2": 1.32, "optB88-vdW": 1.68, "spread": "0.36 eV (26%)"}, "vibrations": "calculated", "notes_on_the_results": {"doubts": ["The layer is crowded, in that its weakest molecule gains 0.4 eV less than a lone one in r²SCAN+rVV10. Any one molecule's loss can relieve that, so a fast loss may only thin the layer."]}}}, "HfO₂": {"form": "a layer of PC₄H₁₀O₃ from BuPO₃H₂, held by O–Hf bonds, in place of some of the face's OH (BuPO₃H₂ + OH* → PC₄H₁₀O₃* + H₂O)", "doubts": ["Some of these results are doubtful; see the notes after them."], "molecules_in_the_cell": 4, "molecules_per_nm2": 3.3, "height_Å": 5.4, "bonds_to_the_face": {"O–Hf": {"for_each_molecule": 2.0, "mean_Å": 2.19}}, "hydrogen_bonds": {"the face's O–H to its O": {"for_each_molecule": 0.5, "mean_Å": 2.08}, "its O–H to the face's O": {"for_each_molecule": 0.5, "mean_Å": 1.73}}, "share_of_the_face_hidden_from_above": 0.93, "widest_opening_from_above_Å": 1.6, "widest_opening_with_one_missing_Å": 3.3, "face's_protons_left_in_the_cell": {"O–H": 4}, "energy_of_adding_the_first_eV": {"r²SCAN+rVV10": -2.15, "rev-vdW-DF2": -1.81, "optB88-vdW": -2.03, "HSE06-D3(BJ)": -2.25, "ωB97M-V": -2.28, "spread": "0.47 eV (22%)"}, "loss_by_heat": {"equation": "C₄H₁₀O₃P* + H* → BuPO₃H₂", "doubts": ["Some of these results are doubtful; see the notes after them."], "note": "In r²SCAN+rVV10 its top is crossed far faster than this, and the rate is set by the escape of what leaves.", "reaction_energy_with_the_by_product_in_the_gas_eV": {"r²SCAN+rVV10": 4.0, "rev-vdW-DF2": 3.52, "optB88-vdW": 3.91, "HSE06-D3(BJ)": 4.0, "ωB97M-V": 4.18, "spread": "0.66 eV (16%)"}, "vibrations": "calculated and estimated", "notes_on_the_results": {"doubts": ["Its top has no imaginary vibration among the atoms that were moved, so it's very flat, or needs more of the face to move.", "The layer is crowded, in that its weakest molecule gains up to 0.8 eV less than a lone one in r²SCAN+rVV10. Any one molecule's loss can relieve that, so a fast loss may only thin the layer."]}}, "loss_by_H₂O": {"equation": "C₄H₁₀O₃P* + H₂O → BuPO₃H₂ + OH*", "doubts": ["Some of these results are doubtful; see the notes after them."], "note": "In r²SCAN+rVV10 its top is crossed far faster than this, and the rate is set by the escape of what leaves.", "reaction_energy_with_the_by_product_adsorbed_eV": {"rev-vdW-DF2": 0.0, "optB88-vdW": -0.08, "HSE06-D3(BJ)": 0.04, "ωB97M-V": -0.06}, "reaction_energy_with_the_by_product_in_the_gas_eV": {"r²SCAN+rVV10": 2.16, "rev-vdW-DF2": 1.96, "optB88-vdW": 2.25, "HSE06-D3(BJ)": 2.34, "ωB97M-V": 2.32, "spread": "0.38 eV (18%)"}, "vibrations": "calculated", "notes_on_the_results": {"doubts": ["Its saddle is very loose, or another motion's.", "This is of H₂O's binding. The face has rearranged under the bound molecule, in that 1 of its Hf–O bonds parted. The binding includes that, and no barrier to it was searched for.", "The layer is crowded, in that its weakest molecule gains up to 0.8 eV less than a lone one in r²SCAN+rVV10. Any one molecule's loss can relieve that, so a fast loss may only thin the layer."]}}, "notes_on_the_results": {"doubts": ["A proton moved as the first molecule relaxed, so that its energy is that of PC₄H₉O₃, and not quite its equation's.", "Its first molecule's energy is -2.15 eV in r²SCAN+rVV10, where the separate calculation of its reactions on the clean face gave -1.65, at another site or in another pose or cell."]}}}, "precursor_on_a_full_layer": {"Co(0001)": {"note": "These take the layer as given, though r²SCAN+rVV10 doesn't show it to stay at 350 °C.", "cell": "1.47 nm², with 256 atoms in the slab and its layer, 2×2 k-points and a cutoff of 540 eV", "whole_molecule": {"held_by": "no bond or hydrogen bond, going by distances", "shortest_distances_Å": {"its Hf to an inhibitor's H": 3.45}, "height_of_its_Hf_above_the_undisturbed_layer's_highest_heavy_atom_Å": 4.0, "bader_charge_of_the_bound_molecule_e": 0.01, "binding_energy_eV": {"r²SCAN+rVV10": -0.58, "rev-vdW-DF2": -0.51, "optB88-vdW": -0.77, "spread": "0.26 eV (45%)"}, "vibrations": "estimated", "desorption": {"log10_rate_constant_per_second": {"r²SCAN+rVV10": ["at once", "at once", "at once"], "rev-vdW-DF2": ["at once", "at once", "at once"], "optB88-vdW": [11.2, 12.7, "at once"]}}}}, "HfO₂": {"cell": "1.19 nm², with 169 atoms in the slab and its layer, 1×1 k-points and a cutoff of 540 eV", "not_searched": ["The clean face's reaction Hf(NMe₂)₄ → Hf(NMe₂)₃* + NMe₂* wasn't searched here."], "whole_molecule": {"held_by": "no bond or hydrogen bond, going by distances", "shortest_distances_Å": {"its Hf to an inhibitor's H": 3.25}, "height_of_its_Hf_above_the_undisturbed_layer's_highest_heavy_atom_Å": 2.3, "bader_charge_of_the_bound_molecule_e": 0.03, "binding_energy_eV": {"r²SCAN+rVV10": -0.78, "rev-vdW-DF2": -0.69, "optB88-vdW": -1.05, "HSE06-D3(BJ)": -0.8, "ωB97M-V": -0.87, "spread": "0.36 eV (46%)"}, "vibrations": "estimated", "desorption": {"log10_prefactor_per_second_at_250_C": 19.1, "log10_rate_constant_per_second": {"r²SCAN+rVV10": [11.1, 12.6, "at once"], "rev-vdW-DF2": [12.2, "at once", "at once"], "optB88-vdW": [7.9, 10.1, 11.5], "HSE06-D3(BJ)": [10.9, 12.5, "at once"], "ωB97M-V": [10.0, 11.8, 12.9], "spread": [4.3, null, null]}}}, "other_reactions": [{"equation": "Hf(NMe₂)₄ → HfC₈H₂₄N₄(H)*, with what it took from the face in brackets", "doubts": ["Some of these results are doubtful; see the notes after them."], "r²SCAN+rVV10": {"reaction_energy_eV": 0.15}, "notes_on_the_results": {"doubts": ["At 250 °C its product mostly falls back.", "Its saddle wasn't followed down to the reactants and the products.", "Its product has a HfC₈H₂₅N₄ with no bond to the face or the layer. Whether that would stay wasn't calculated."]}}]}}, "precursor_on_a_layer_with_one_molecule_missing": {"Co(0001)": {"note": "These take the layer as given, though r²SCAN+rVV10 doesn't show it to stay at 350 °C.", "cell": "1.47 nm², with 238 atoms in the slab and its layer, 2×2 k-points and a cutoff of 540 eV", "whole_molecule": {"held_by": "no bond or hydrogen bond, going by distances", "shortest_distances_Å": {"its Hf to an inhibitor's H": 3.22}, "height_of_its_Hf_above_the_undisturbed_layer's_highest_heavy_atom_Å": 2.5, "bader_charge_of_the_bound_molecule_e": 0.02, "binding_energy_eV": {"r²SCAN+rVV10": -0.61, "rev-vdW-DF2": -0.61, "optB88-vdW": -0.96, "spread": "0.35 eV (57%)"}, "vibrations": "estimated", "desorption": {"log10_rate_constant_per_second": {"r²SCAN+rVV10": ["at once", "at once", "at once"], "rev-vdW-DF2": ["at once", "at once", "at once"], "optB88-vdW": [9.0, 10.9, 12.2]}}}, "fastest_reaction_by_r²SCAN+rVV10_at_250_C": {"equation": "[C₄H₉O₃P]H* + Hf(NMe₂)₄ → [C₄H₉O₃P]Hf(NMe₂)₃* + HNMe₂, where the inhibitor's group is in square brackets", "doubts": ["Some of these results are doubtful; see the notes after them."], "sort": "an attack at the inhibitor's own O–H", "lengths_at_its_top_Å": {"O–H, parting": 1.17, "H–N, forming": 1.33, "Hf–O, forming": 3.43}, "reaction_energy_with_the_by_product_in_the_gas_eV": {"r²SCAN+rVV10": 0.5, "rev-vdW-DF2": 1.02, "optB88-vdW": 0.63, "spread": "0.52 eV (104%)"}, "vibrations": "estimated", "log10_prefactor_per_second_at_250_C": 8.1, "notes_on_the_results": {"doubts": ["Other bonds changed too, or an inhibitor was pushed up, and the energies include that."]}}}, "HfO₂": {"cell": "1.19 nm², with 153 atoms in the slab and its layer, 1×1 k-points and a cutoff of 540 eV", "not_searched": ["The clean face's reaction Hf(NMe₂)₄ → Hf(NMe₂)₃* + NMe₂* wasn't searched here."], "whole_molecule": {"held_by": "hydrogen bonding of its N to an inhibitor's H", "shortest_distances_Å": {"its N to an inhibitor's H": 1.78}, "height_of_its_Hf_above_the_undisturbed_layer's_highest_heavy_atom_Å": -0.7, "bader_charge_of_the_bound_molecule_e": 0.08, "binding_energy_eV": {"r²SCAN+rVV10": -1.02, "rev-vdW-DF2": -0.86, "optB88-vdW": -1.27, "HSE06-D3(BJ)": -1.09, "ωB97M-V": -1.07, "spread": "0.41 eV (40%)"}, "vibrations": "estimated", "desorption": {"log10_prefactor_per_second_at_250_C": 19.1, "log10_rate_constant_per_second": {"r²SCAN+rVV10": [6.9, 9.3, 10.8], "rev-vdW-DF2": [8.8, 10.8, 12.1], "optB88-vdW": [3.9, 6.9, 8.8], "HSE06-D3(BJ)": [6.1, 8.6, 10.3], "ωB97M-V": [6.3, 8.8, 10.4], "spread": [4.9, 3.9, 3.3]}}}, "fastest_reaction_by_r²SCAN+rVV10_at_250_C": {"equation": "O–H* + Hf(NMe₂)₄ → O–Hf(NMe₂)₃* + HNMe₂, where the product has changes beyond this equation (1 more N–H bond formed with the surface's H)", "doubts": ["Some of these results are doubtful; see the notes after them."], "sort": "exchange of its NMe₂ with the face's O–H", "lengths_at_its_top_Å": {"O–H, parting": 1.19, "H–N, forming": 1.33, "Hf–O, forming": 3.29}, "reaction_energy_with_the_by_product_in_the_gas_eV": {"r²SCAN+rVV10": -2.6, "rev-vdW-DF2": -2.26, "optB88-vdW": -2.66, "HSE06-D3(BJ)": -2.59, "ωB97M-V": -2.87, "spread": "0.61 eV (23%)"}, "vibrations": "calculated and estimated", "log10_prefactor_per_second_at_250_C": 8.6, "notes_on_the_results": {"doubts": ["Other bonds changed too, or an inhibitor was pushed up, and the energies include that."]}}, "other_reactions": [{"equation": "Hf(NMe₂)₄ → its products* (H–N formed)", "doubts": ["Some of these results are doubtful; see the notes after them."], "r²SCAN+rVV10": {"reaction_energy_eV": -1.77}, "notes_on_the_results": {"doubts": ["No barrier was found.", "At 250 °C its product mostly falls back.", "That nothing hinders its way from the gas is the learned potential's finding alone.", "Other bonds changed too, or an inhibitor was pushed up, and the energies include that."]}}]}}, "comparison": {"about": "These are calculated steps on ideal slabs, and no forecast of whether or where a film grows, even where the methods agree. A rule that we built on such steps called 22 of 50 published cases of selective deposition rightly (44%), where always saying “no selectivity” gets 25. What follows comes from the same states as the rates above. The precursor's uptake is how often an empty site gains it for at least a second. Where the bound molecule stays that long, every collision is assumed to count, less any that a calculated saddle before that state turns back. Otherwise it's the collisions times the chance of its likeliest reaction that leaves its central atom there. It has a range where a product can fall back or carry that atom off, or where the whole molecule, if it ignored its neighbours, would fill most sites but leaves within a second, as the further step that uses that state up takes a second or no time. Where r²SCAN+rVV10 has a by-product leave within that second, its calculated exit is the further step, and gives no range. By our own criterion the inhibitor stays where a lone molecule takes the layer's form within 100 s at 100 Pa, and then can't return to the gas within a second. A form that loses an H to a metal, or an acidic one to a bare metallic nitride's N or a metal's adsorbed O (whose hop to the metal is assumed), stays instead unless it's over 0.2 eV uphill in free energy, with that H adsorbed or gone as H₂ at 0.1 Pa, and always where we lack the H's energy. The layer is then taken to be complete, unless heat removes one of its molecules, or takes one over the top of a scission on a metal (other than a β hydrogen's), within a second, which may only thin it, and the precursor then has no rate. Nor has it where a form that wouldn't last crosses such a top, or loses one of two fragments other than H, sooner than it returns to the gas. Otherwise, where no form stays the surface is taken to be clean, though a few molecules may still break there, and where only another form does, whose layer wasn't calculated, the precursor has no rate. A layer is full by our own cut-off on what a further molecule gains, and a missing molecule's site is as it was before the inhibitor came. Further bonds, cross-links and reactions of a molecule's leftover ligands are left out, and only a few sorts of loss were searched. A form that has given off a by-product is assumed not to return, though on a hydroxylated oxide it might, by taking a neighbouring OH's proton.", "the_inhibitor's_fate": {"Co(0001)": {"note": "These leave out a possible way of decomposing, which wasn't searched.", "r²SCAN+rVV10": ["stays", "stays", "may decompose"], "rev-vdW-DF2": ["stays", "stays", "may decompose"], "optB88-vdW": ["stays", "stays", "may decompose"]}, "HfO₂": {"r²SCAN+rVV10": ["stays", "stays", "stays"], "rev-vdW-DF2": ["stays", "stays", "stays"], "optB88-vdW": ["stays", "stays", "stays"], "HSE06-D3(BJ)": ["stays", "stays", "stays"], "ωB97M-V": ["stays", "stays", "stays"]}}, "at_250_C": {"the inhibitor": "By r²SCAN+rVV10, on Co(0001) the inhibitor stays, and on HfO₂ it stays. On Co(0001) heat breaks up a better-held molecule of the layer in very roughly 10^2 s (C₄H₁₀O₃P* → C₄H₁₀O₂P* + O*, +1.3 eV), though its fragments lie so high, where its path ended, that they would nearly always rejoin. What that leaves can differ from the calculated gap. On Co(0001) the layer may decompose far sooner than calculated, by a scission that wasn't searched. On HfO₂ one more molecule would still lower the free energy, by up to 0.8 eV, so a real layer may be denser, and may block better. The film's own surface is like HfO₂, so in this model further doses of the inhibitor would fare on the film as they do there."}}}